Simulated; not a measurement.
{"formula": "TaH6C2O2Br3", "space_group": "P-1", "property": "electric field gradients and quadrupole couplings", "method": {"name": "r²SCAN+rVV10", "program": "dft", "known_error": "In our tests on 74 crystals, 83 quadrupole couplings of various elements lay typically 10% from the measured ones, and within 25% four times in five, though small ones can be far off."}, "notes": ["The gradients are for atoms at rest. Vzz is the tensor's principal value of largest size. A coupling is the size of eQVzz/h, for the isotope's tabulated quadrupole moment Q (Stone, IAEA, INDC(NDS)-0833, 2021). A site's number counts its element's sites in the structure's order.", "Spin–orbit coupling is left out, which can move the gradients at and beside Ta. In our tests it moved some heavy elements' by next to nothing, and Bi's in Bi₂Se₃ by over half.", "Our tests had no ²H. Where water or a CH₃, NH₃ or NH₄ group turns, a measured coupling is an average, and can be far smaller.", "The remaining notes are on the crystal's structure and ground state.", "In a crystal of molecules, the gap in r²SCAN+rVV10 was typically 35 to 45% narrower than by G₀W₀ in our tests."], "values": {"sites": {"Ta": {"Vzz_1e21_V_per_m2": -25.0, "asymmetry": 0.57, "isotope": "181Ta", "quadrupole_coupling_size_MHz": 1917, "highest_NQR_line_MHz": 397}, "H1": {"Vzz_1e21_V_per_m2": 2.66, "asymmetry": 0.09, "isotope": "2H", "quadrupole_coupling_size_MHz": 0.184, "highest_NQR_line_MHz": 0.142}, "H2": {"Vzz_1e21_V_per_m2": 2.67, "asymmetry": 0.09, "isotope": "2H", "quadrupole_coupling_size_MHz": 0.184, "highest_NQR_line_MHz": 0.143}, "H3": {"Vzz_1e21_V_per_m2": 2.69, "asymmetry": 0.1, "isotope": "2H", "quadrupole_coupling_size_MHz": 0.186, "highest_NQR_line_MHz": 0.144}, "H4": {"Vzz_1e21_V_per_m2": 2.73, "asymmetry": 0.09, "isotope": "2H", "quadrupole_coupling_size_MHz": 0.188, "highest_NQR_line_MHz": 0.145}, "H5": {"Vzz_1e21_V_per_m2": 2.72, "asymmetry": 0.1, "isotope": "2H", "quadrupole_coupling_size_MHz": 0.188, "highest_NQR_line_MHz": 0.145}, "H6": {"Vzz_1e21_V_per_m2": 2.68, "asymmetry": 0.11, "isotope": "2H", "quadrupole_coupling_size_MHz": 0.185, "highest_NQR_line_MHz": 0.144}, "C1": {"Vzz_1e21_V_per_m2": 5.24, "asymmetry": 0.04}, "C2": {"Vzz_1e21_V_per_m2": 5.66, "asymmetry": 0.05}, "O1": {"Vzz_1e21_V_per_m2": 12.3, "asymmetry": 0.48, "isotope": "17O", "quadrupole_coupling_size_MHz": 7.64, "highest_NQR_line_MHz": 2.2}, "O2": {"Vzz_1e21_V_per_m2": 11.8, "asymmetry": 0.25, "isotope": "17O", "quadrupole_coupling_size_MHz": 7.31, "highest_NQR_line_MHz": 2.17}, "Br1": {"Vzz_1e21_V_per_m2": 20.8, "asymmetry": 0.21, "Vzz_axis": "towards a neighbouring Ta", "isotope": "79Br", "quadrupole_coupling_size_MHz": 155, "highest_NQR_line_MHz": 78.3}, "Br2": {"Vzz_1e21_V_per_m2": 20.7, "asymmetry": 0.23, "Vzz_axis": "towards a neighbouring Ta", "isotope": "79Br", "quadrupole_coupling_size_MHz": 154, "highest_NQR_line_MHz": 77.8}, "Br3": {"Vzz_1e21_V_per_m2": 19.5, "asymmetry": 0.26, "Vzz_axis": "towards a neighbouring Ta", "isotope": "79Br", "quadrupole_coupling_size_MHz": 145, "highest_NQR_line_MHz": 73.4}}}, "structure": {"cell": {"a": 6.41, "b": 7.229, "c": 9.241, "alpha": 76.2, "beta": 81.09, "gamma": 78.13}, "sites": [["Ta", "2i", 0.0146, 0.0634, 0.3061], ["H", "2i", 0.1549, 0.4898, 0.0791], ["H", "2i", 0.2182, 0.3526, 0.446], ["H", "2i", 0.3261, 0.3351, 0.9667], ["H", "2i", 0.4251, 0.1761, 0.378], ["H", "2i", 0.3791, 0.1774, 0.5731], ["H", "2i", 0.4178, 0.3761, 0.1278], ["C", "2i", 0.2785, 0.3603, 0.08], ["C", "2i", 0.3043, 0.2038, 0.4706], ["O", "2i", 0.152, 0.0739, 0.4904], ["O", "2i", 0.1935, 0.2002, 0.169], ["Br", "2i", 0.2448, 0.9913, 0.8482], ["Br", "2i", 0.2198, 0.6116, 0.6755], ["Br", "2i", 0.2458, 0.7472, 0.2814]], "relaxed_in": "r²SCAN+rVV10", "starting_structure": "a measured one from the Crystallography Open Database"}, "ground_state": {"method": "r²SCAN+rVV10", "program": "dft", "energy_above_hull_meV_per_atom": 109, "magnetic_order": "none"}, "notes_on_the_results": {"notes": ["By Löwdin's projections, Br1's p orbital along the axis of Vzz holds 1.66 electrons, and the two across it 1.84 each on average; Br2's p orbital along the axis of Vzz holds 1.67 electrons, and the two across it 1.86 each on average; Br3's p orbital along the axis of Vzz holds 1.66 electrons, and the two across it 1.84 each on average. These counts move charge from anions to cations, so they compare only between sites with like neighbours, and to about 0.03 electron. In our tests an imbalance of under 0.2 electron followed the gradient poorly."]}, "run_times": {"this_property": ["r²SCAN+rVV10 single point with electric field gradients (28 atoms, 100 k-points): 21 s on 16 vCPUs (AMD EPYC).", "r²SCAN+rVV10 single point (28 atoms, 100 k-points): 22 s on 16 vCPUs (AMD EPYC).", "Together these used 11 vCPU-minutes."]}}